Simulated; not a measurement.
{"material": "A free film of tetragonal (P4₂/nmc) Hf0.5Zr0.5O2 with (001) faces, 2 layers of cations thick, at its crystal's own lattice, with 2 × (H2O taken up) on each face of the cell", "series": ["A free film of tetragonal (P4₂/nmc) Hf0.5Zr0.5O2 with (001) faces, 2 layers of cations thick, at its crystal's own lattice, with both faces ended alike. What changes is the ending.", "A free film of tetragonal (P4₂/nmc) Hf0.5Zr0.5O2 with (001) faces, at its crystal's own lattice, with 2 × (H2O taken up) on each face of the cell. What changes is the thickness.", "A free film of a compound in the phase tetragonal (P4₂/nmc) with (001) faces, 2 layers of cations thick, at its crystal's own lattice, with 2 × (H2O taken up) on each face of the cell. What changes is the compound.", "A free film of Hf0.5Zr0.5O2 with faces that come from the fluorite cube's {100}, 2 layers of cations thick, at its crystal's own lattice, with 2 × (H2O taken up) on each face of the cell. What changes is the phase and its face."], "method": "Plane-wave PAW DFT in VASP 6.6.1, with static nuclei and a 600 eV cutoff, on a neutral periodic film of Zr2Hf2O12H8 with 14 Å of vacuum and a dipole correction. It was cut from the crystal's r²SCAN+rVV10 structure (indexed on a cell of 3.580, 3.580 and 5.181 Å at 90.0°, 90.0° and 90.0°), with a face of 5.063 × 5.063 Å at 90.0°. Hf and Zr fill alternate planes, which cross the film. Energies are on a 2×2 k-mesh that is shifted off Γ. Levels are on a 2×2 one with Γ, which can miss a band's edge, and so are HSE06's energies, as differences from r²SCAN+rVV10's. One-shot HSE06 is HSE06's energy and levels on r²SCAN+rVV10's orbitals, without self-consistency. There is no vibrational energy, substrate or electrode. The learned potential PET-MAD, with an electrostatic term of ours, relaxed 543 arrangements of a face on 1 cut of the crystal, with the inside held, and then 84 whole films. It also relaxed 34 starts made from the forms that like films take at another thickness or strain, in a smaller cell or in a like compound, or from its own with Hf and Zr exchanged. With steps from PET-MAD, r²SCAN+rVV10 relaxed 13 structures, and this is the lowest that keeps the phase. The others ended +0.00, +0.02, +0.04, -0.15, +0.22, -0.48, -0.50, -0.53, -0.53, -0.53, -0.54 and -0.61 eV from it. One that only DFT keeps may have little or no barrier against leaving its phase. No larger cell was searched, and no other phase unless this film or a like one fell into it. Every atom was free, with no symmetry. The other functionals' values are single points on that structure and on its crystal's. By our own marks, a film keeps its phase if at most a twentieth of its middle layers' bonds break, as few are new, and as vectors they lie within 0.3 Å of the crystal's on average, and keep 40% of the differences between their lengths. A bond that moves by over 1.2 Å counts as broken.", "known_errors": ["r²SCAN+rVV10's adsorption energies of water, with no vibrations, against 10 heats measured on oxides' powders: 39% off on average (our mark is 25%), and 10 are too large in size; the changes between them are 59% off (mark 50%), and 26 of 33 go the right way. This missed our marks.", "r²SCAN+rVV10's adsorption energies of water and ammonia, with no vibrations, against 6 from thermal desorption off single faces of TiO2 and MgO: 24% off on average (our mark is 25%), and 5 are too large in size; the changes between them are 40% off (mark 50%), and 6 of 6 go the right way. This met our marks.", "r²SCAN+rVV10's surface energies with water, against 7 measured on powders: 62% off on average (our mark is 25%), and 0 are too large in size; the changes between them are 92% off (mark 50%), and 13 of 17 go the right way. This missed our marks.", "The crystals' ionisation energies in HSE06, one-shot or self-consistent, against 9 from photoemission on oxides and GaN: 7% off on average (our mark is 10%), and 3 are too large in size; the changes between them are 71% off (mark 50%), and 24 of 27 go the right way. This missed our marks.", "A search with twice the effort, from another seed, found a lower form, by over 0.02 J/m², in 3 of 34 films with an ending or moved ions that keep their phase. The largest gain was 0.09 J/m², or 8% of their mean surface energy.", "The records give the forms so found, but a film with no such start may have missed as much.", "With hydrogen on the faces, the levels depend on which of several nearly tied arrangements is lowest. In 33 of our first 94 watered films with several forms, those within 0.1 eV of each other differed by over 0.5 eV in the vacuum's step, and by up to 1.9 eV, or 30% of an ionisation energy.", "In PBEsol, Quantum ESPRESSO's energies for each area differ from VASP's by 1.1% on average, in 82 of our bare films.", "On average over the 306 of our bare Hf0.5Zr0.5O2 films that had both, one-shot HSE06 differs from self-consistent HSE06 by 0.2% in the energy for each area, +0.05 eV (+0.6%) in the ionisation energy and +0.13 eV (+2.4%) in the gap."], "doubts": ["Some of these results are doubtful; see the notes after them."], "thickness_at_the_crystal's_density_nm": 0.52, "r²SCAN+rVV10_phase": "Of the 16 bonds that its middle has as cut, it has broken 0, and it has made 0 new. As vectors they lie 0.25 Å from the crystal's, and have 50% of the differences between their lengths. The coordination there is 7.2. So it keeps its phase. It is only metastable, as another film that was found lies 0.61 eV a cell (152 meV per cation) lower in r²SCAN+rVV10, at the same lattice. Of the 16 bonds that that one's middle has as cut, it has broken 0, and it has made 0 new. As vectors they lie 0.34 Å from the crystal's, and have -0% of the differences between their lengths. The coordination there is 7.4. So it has left its phase, as it was cut.", "energies": {"about": "The film's energy over that of its crystal and the gases, for the area of its two faces, so it's their mean. The cell takes up 4 H2O, as free molecules at 0 K.", "surface_energy_J_per_m2": {"r²SCAN+rVV10": -0.008, "r²SCAN": -0.024, "PBEsol": -0.119, "LDA": -0.498, "one-shot HSE06": 0.128, "HSE06": 0.122}, "the_compound's_usual_phase": "monoclinic (P2₁/c)", "the_film's_energy_over_that_phase's_crystal_and_the_gases_meV_per_cation": {"r²SCAN+rVV10": 87.8, "r²SCAN": 94.8, "PBEsol": 11.6, "LDA": -313.6, "one-shot HSE06": 227.6, "HSE06": 222.1}, "its_own_crystal's_part_of_that_meV_per_cation": {"r²SCAN+rVV10": 94.5, "r²SCAN": 113.7, "PBEsol": 106.7, "LDA": 84.5, "one-shot HSE06": 125.5, "HSE06": 124.3}, "coverage": "7.80 × (H2O taken up) per nm²", "energy_of_the_change_from_the_bare_film_eV": {"for": "each (H2O taken up)", "r²SCAN+rVV10": -1.259, "r²SCAN": -1.073, "PBEsol": -1.119, "LDA": -1.652, "one-shot HSE06": -0.841, "HSE06": -0.847, "methods_agree_on_the_sign": "yes"}}, "r²SCAN+rVV10_stress": {"about": "The film's stress beyond its crystal's, as the mean of its two faces. It's positive where a face would shrink, and x is along the cell's first axis.", "surface_stress_N_per_m": {"xx": -2.12, "yy": -0.8, "xy": -0.91}}, "levels_eV": {"the_top's_vacuum_over_the_bottom's": {"r²SCAN+rVV10": -0.63, "r²SCAN": -0.63, "PBEsol": -0.6, "LDA": -0.58, "HSE06": -0.66}, "about_the_edges": "Against the vacuum beside each face. The film's own edges are its last filled and first empty levels, wherever in the film they lie. The crystal's edges are those of the bulk, placed by the mean potential at the middle layers' cations, so they leave out surface states and confinement.", "the_film's_own_edges": {"r²SCAN+rVV10": {"top": {"ionisation_energy": 5.17, "electron_affinity": 0.86}, "bottom": {"ionisation_energy": 5.8, "electron_affinity": 1.49}, "gap": 4.31}, "one-shot HSE06": {"top": {"ionisation_energy": 5.94, "electron_affinity": 0.54}, "bottom": {"ionisation_energy": 6.57, "electron_affinity": 1.17}, "gap": 5.4}, "HSE06": {"top": {"ionisation_energy": 5.87, "electron_affinity": 0.69}, "bottom": {"ionisation_energy": 6.54, "electron_affinity": 1.35}, "gap": 5.19}}, "the_crystal's_edges": {"r²SCAN+rVV10": {"top": {"ionisation_energy": 5.46, "electron_affinity": 0.65}, "bottom": {"ionisation_energy": 6.09, "electron_affinity": 1.28}, "gap": 4.81}, "one-shot HSE06": {"top": {"ionisation_energy": 6.17, "electron_affinity": 0.13}, "bottom": {"ionisation_energy": 6.8, "electron_affinity": 0.76}, "gap": 6.03}, "HSE06": {"top": {"ionisation_energy": 6.13, "electron_affinity": 0.19}, "bottom": {"ionisation_energy": 6.79, "electron_affinity": 0.85}, "gap": 5.94}}, "change_in_the_crystal's_ionisation_energy_from_the_bare_film_as_the_faces'_mean": {"r²SCAN+rVV10": -1.71, "one-shot HSE06": -1.73, "HSE06": -1.74, "methods_agree_on_the_sign": "yes"}}, "r²SCAN+rVV10_structure": {"about": "Coordinations are Hoppe's effective ones, with their weighted bond lengths. An anion's charge is Bader's, with its hydrogens'. A face's anions are those down to 1.2 Å under its outer layer of cations.", "space_group_within_0.05_A": "P1", "its_cut_leaves_two_like_faces": true, "the_crystal": {"coordination": 6.7, "bond_A": 2.15, "bader_charge_e": 2.68, "anions": ["8 O on 4 cations at 2.22 Å, -1.34 e"]}, "layers_of_cations_from_the_top": {"coordination": [6.9, 7.5], "bond_A": [2.162, 2.176], "bader_charge_e": [2.67, 2.7]}, "spacings_between_them_A": [2.546], "their_changes_from_the_crystal's_percent": [-1.7], "each_face's_anions_and_any_foreign_ones_inside": {"top": ["1 O on 2 cations at 2.05 Å, -1.29 e", "2 O on 4 cations at 2.21 Å, -1.33 e", "2 OH on 2 cations at 2.24 Å, -0.70 e", "1 OH2 on 2 cations at 2.39 Å, +0.00 e"], "bottom": ["2 O on 4 cations at 2.21 Å, -1.32 e", "4 OH on 2 cations at 2.21 Å, -0.68 e"]}, "cell_A": [[5.063, 0.0, 0.0], [0.0, 5.063, 0.0], [0.0, 0.0, 20.9]], "fractional_positions": {"H": "0.7217 0.7433 0.6652; 0.2436 0.2511 0.6594; 0.5128 0.9677 0.6345; 0.0235 0.5367 0.6111; 0.5378 0.5475 0.3772; 0.0298 0.9451 0.3676; 0.2420 0.2734 0.3438; 0.7602 0.2627 0.3348", "O": "0.6554 0.8197 0.6262; 0.3232 0.1698 0.6225; 0.1618 0.6797 0.6107; 0.8168 0.3142 0.6071; 0.7875 0.7522 0.5056; 0.2189 0.2426 0.5022; 0.2948 0.7333 0.4934; 0.7161 0.2563 0.4893; 0.6785 0.6800 0.3856; 0.3270 0.3219 0.3832; 0.1669 0.8185 0.3816; 0.8362 0.1932 0.3734", "Hf": "0.9957 0.0140 0.5612; 0.0010 0.5108 0.4393", "Zr": "0.5023 0.4829 0.5570; 0.4988 0.9891 0.4352"}}, "notes_on_the_results": {"doubts": ["Any faces with which it leaves its phase are passed over, so its faces needn't be those that it has at other thicknesses.", "No barrier towards the lower film was calculated, so this one may only rest on a shoulder on the way there.", "The bare film keeps this phase only while its symmetry is held, and the ending's energy counts from that held film."]}, "run_times": ["a crystal's r²SCAN+rVV10 relaxation in VASP, with steps from PET-MAD, 6 runs (12 to 24 atoms): 246 to 776 s each on 16 vCPUs (AMD EPYC, Intel Xeon).", "a search of the faces with the learned potential PET-MAD, 5 runs (12 to 24 atoms): 76 to 311 s each on 16 vCPUs (AMD EPYC, Intel Xeon).", "a film's r²SCAN+rVV10 relaxation in VASP, with steps from PET-MAD, 4 runs (12 atoms): 144 to 328 s each on 8 vCPUs (AMD EPYC, Intel Xeon).", "a film's r²SCAN+rVV10 relaxation in VASP, with steps from PET-MAD, 13 runs (24 atoms): 130 to 1,168 s each on 16 vCPUs (AMD EPYC, Intel Xeon).", "relaxations with the learned potential PET-MAD, 6 runs (24 atoms): 42 to 87 s each on 8 vCPUs (AMD EPYC, Intel Xeon).", "a film's single points in VASP, in r²SCAN+rVV10, r²SCAN, PBEsol and the LDA, with Bader's charges by critic2 (24 atoms): 182 s on 16 vCPUs (AMD EPYC).", "a film's one-shot HSE06 single point in VASP, after one in r²SCAN+rVV10, 2 runs (12 to 24 atoms): 88 to 116 s each on 16 vCPUs (AMD EPYC).", "a film's HSE06 single point in VASP, after one in r²SCAN+rVV10, 2 runs (12 to 24 atoms): 270 to 871 s each on 16 vCPUs (AMD EPYC).", "a crystal's single points in VASP, in r²SCAN+rVV10, r²SCAN, PBEsol and the LDA, with Bader's charges by critic2 (12 atoms): 248 s on 8 vCPUs (AMD EPYC).", "a crystal's one-shot HSE06 single point in VASP, after one in r²SCAN+rVV10, 3 runs (12 atoms): 81 to 210 s each on 8 vCPUs (AMD EPYC, Intel Xeon).", "a crystal's HSE06 single point in VASP, after one in r²SCAN+rVV10 (12 atoms): 675 s on 16 vCPUs (Intel Xeon).", "a crystal's single points in VASP, in r²SCAN+rVV10, r²SCAN, PBEsol and the LDA, with Bader's charges by critic2, 2 runs (12 atoms): 173 to 322 s each on 16 vCPUs (AMD EPYC).", "a crystal's HSE06 single point in VASP, after one in r²SCAN+rVV10, 2 runs (12 atoms): 929 to 1,225 s each on 32 vCPUs (AMD EPYC).", "a film's single points in VASP, in r²SCAN+rVV10, r²SCAN, PBEsol and the LDA, with Bader's charges by critic2 (12 atoms): 194 s on 8 vCPUs (AMD EPYC).", "a molecule's r²SCAN+rVV10 relaxation in VASP, and its single points in the other functionals (3 atoms): 457 s on 16 vCPUs (AMD EPYC)."]}